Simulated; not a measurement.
{"formula": "CuRhCl4", "space_group": "P-1", "property": "Bader charges", "method": {"name": "r²SCAN+rVV10, with Bader's analysis of the density", "program": "our DFT code", "known_error": "In our tests on over 100 crystals, our DFT code's and VASP's mean charges of an element differed by 0.01 e in the median, and by about 0.3 e at most, in perchlorates, where our DFT code's match a calculation with all the electrons."}, "notes": ["Sites are numbered by element in the order of the structure's list, and are given only where an element's atoms differ by 0.05 e or more.", "A Bader charge is not an oxidation state: in a salt it's usually smaller, and in an alloy it also counts how the atoms share the space.", "Our own script averages the atoms' charges, and gives any maximum of the density on a bond between two like atoms of a non-metal or metalloid to those atoms.", "The remaining notes are on the crystal's structure and ground state.", "r²SCAN binds monovalent Cu in halides too weakly against divalent Cu and the metal, by 0.3 to 0.5 eV for each Cu atom in our tests against measurement. So it makes the real CuCl, CuBr and CuI unstable, and halides with less Cu too stable.", "r²SCAN+rVV10 puts Cu's and Ag's filled d levels too high, so such a compound's gap is typically 1 to 2 eV too narrow, and can close."], "caution": "The crystal's structure or ground state is in some doubt; see the notes after the results.", "structure": {"cell": {"a": 6.062, "b": 6.174, "c": 7.706, "alpha": 104.82, "beta": 103.26, "gamma": 111.37}, "sites": [["Cu", "2i", 0.2474, 0.2267, 0.1343], ["Rh", "2i", 0.3049, 0.057, 0.6243], ["Cl", "2i", 0.067, 0.2811, 0.6225], ["Cl", "2i", 0.1738, 0.9214, 0.8576], ["Cl", "2i", 0.3337, 0.6054, 0.1319], ["Cl", "2i", 0.472, 0.1899, 0.3966]], "relaxed_in": "r²SCAN+rVV10", "starting_structure": "a calculated one from the Alexandria database"}, "values": {"mean_charges_e": {"Cu": 0.74, "Rh": 0.97, "Cl": -0.43}, "charges_of_unlike_sites_e": {"Cl1": -0.36, "Cl2": -0.48, "Cl3": -0.46, "Cl4": -0.42}, "mean_basin_volumes_Å3": {"Cu": 13.7, "Rh": 13.4, "Cl": 23.5}}, "ground_state": {"method": "r²SCAN+rVV10", "program": "our DFT code", "energy_above_hull_meV_per_atom": 11, "magnetic_order": "none"}, "notes_on_the_results": {"notes": ["The remaining notes are on the crystal's structure and ground state.", "The crystal's relaxation moved far from the starting structure.", "The crystal's strongest bonds, judged by their lengths, formed layers before its relaxation, and now form a three-dimensional network."]}, "run_times": {"this_property": ["Our DFT code, r²SCAN+rVV10 single point with Bader charges (12 atoms, 180 k-points): 26 s on 16 vCPUs (Intel Xeon)."]}}